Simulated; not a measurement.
{"formula": "Ca2LaIn9", "space_group": "P4/mmm", "property": "electric field gradients and quadrupole couplings", "method": {"name": "r²SCAN", "program": "dft", "known_error": "In our tests on 74 crystals, 83 quadrupole couplings of various elements lay typically 10% from the measured ones, and within 25% four times in five, though small ones can be far off."}, "notes": ["The gradients are for atoms at rest. Vzz is the tensor's principal value of largest size. A coupling is the size of eQVzz/h, for the isotope's tabulated quadrupole moment Q (Stone, IAEA, INDC(NDS)-0833, 2021). A site's number counts its element's sites in the structure's order.", "Spin–orbit coupling is left out, which can move the gradients at and beside In. In our tests it moved some heavy elements' by next to nothing, and Bi's in Bi₂Se₃ by over half."], "caution": "Some of these results are doubtful; see the notes after them.", "structure": {"cell": {"a": 4.706, "c": 14.161}, "sites": [["Ca", "2g", 0, 0, 0.3361], ["La", "1a", 0, 0, 0], ["In", "1c", 0.5, 0.5, 0], ["In", "2e", 0, 0.5, 0.5], ["In", "2h", 0.5, 0.5, 0.3334], ["In", "4i", 0, 0.5, 0.1721]], "relaxed_in": "r²SCAN", "starting_structure": "a calculated one from the Alexandria database"}, "values": {"sites": {"Ca": {"Vzz_1e21_V_per_m2": -0.03}, "La": {"Vzz_1e21_V_per_m2": 1.03, "asymmetry": 0.0, "isotope": "139La", "quadrupole_coupling_size_MHz": 5.15, "highest_NQR_line_MHz": 1.1}, "In1": {"Vzz_1e21_V_per_m2": 11.5, "asymmetry": 0.0, "Vzz_axis": "along c", "isotope": "115In", "quadrupole_coupling_size_MHz": 214, "highest_NQR_line_MHz": 35.7}, "In2": {"Vzz_1e21_V_per_m2": 6.66, "asymmetry": 0.25, "Vzz_axis": "at right angles to c", "isotope": "115In", "quadrupole_coupling_size_MHz": 124, "highest_NQR_line_MHz": 20.6}, "In3": {"Vzz_1e21_V_per_m2": 6.45, "asymmetry": 0.0, "Vzz_axis": "along c", "isotope": "115In", "quadrupole_coupling_size_MHz": 120, "highest_NQR_line_MHz": 20.1}, "In4": {"Vzz_1e21_V_per_m2": 8.96, "asymmetry": 0.08, "Vzz_axis": "at right angles to c", "isotope": "115In", "quadrupole_coupling_size_MHz": 167, "highest_NQR_line_MHz": 27.9}}}, "ground_state": {"method": "r²SCAN", "program": "dft", "energy_above_hull_meV_per_atom": 32, "magnetic_order": "none"}, "notes_on_the_results": {"notes": ["By Löwdin's projections, In1's p orbital along the axis of Vzz holds 0.53 electrons, and the two across it 0.67 each on average; In2's p orbital along the axis of Vzz holds 0.57 electrons, and the two across it 0.70 each on average; In4's p orbital along the axis of Vzz holds 0.56 electrons, and the two across it 0.70 each on average. These counts move charge from anions to cations, so they compare only between sites with like neighbours, and to about 0.03 electron. In our tests an imbalance of under 0.2 electron followed the gradient poorly.", "At Ca and La, a coarser mesh of k-points may change the gradient by up to a quarter, or by 0.04 × 10²¹ V/m² where it is small.", "At Ca the asymmetry comes out as 0.00, and 43Ca's coupling and highest NQR line as 0.027 and 0.006 MHz. Only Vzz is given as a value, and it shows only that the gradient is near zero, since in a metal so small a one may be mostly the k-mesh's noise."]}, "run_times": {"this_property": ["r²SCAN single point with electric field gradients (12 atoms, 588 k-points): 13 s on 16 vCPUs (AMD EPYC).", "r²SCAN single point with electric field gradients (12 atoms, 288 k-points): 33 s on 4 vCPUs (AMD EPYC).", "r²SCAN single point (12 atoms, 288 k-points): 40 s on 4 vCPUs (AMD EPYC).", "Together these used 8.3 vCPU-minutes."]}}